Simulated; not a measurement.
{"formula": "MgCu4Zn8", "space_group": "I4/mmm", "property": "Bader charges", "method": {"name": "r²SCAN, with Bader's analysis of the density", "program": "our DFT code", "known_error": "In our tests on over 100 crystals, our DFT code's and VASP's mean charges of an element differed by 0.01 e in the median, and by about 0.3 e at most, in perchlorates, where our DFT code's match a calculation with all the electrons."}, "notes": ["Sites are numbered by element in the order of the structure's list, and are given only where an element's atoms differ by 0.05 e or more.", "A Bader charge is not an oxidation state: in a salt it's usually smaller, and in an alloy it also counts how the atoms share the space.", "Our own script averages the atoms' charges, and gives any maximum of the density on a bond between two like atoms of a non-metal or metalloid to those atoms.", "Electrons between the atoms, as in an electride, count as an atom's unless the density has a maximum there."], "structure": {"cell": {"a": 8.545, "c": 4.924}, "sites": [["Mg", "2a", 0, 0, 0], ["Cu", "8f", 0.25, 0.25, 0.25], ["Zn", "8i", 0.3451, 0, 0], ["Zn", "8j", 0.283, 0.5, 0]], "relaxed_in": "r²SCAN", "starting_structure": "a calculated one from the Alexandria database"}, "values": {"mean_charges_e": {"Mg": 1.61, "Cu": -0.32, "Zn": -0.04}, "charges_of_unlike_sites_e": {"Zn1": 0.01, "Zn2": -0.1}, "mean_basin_volumes_Å3": {"Mg": 6.5, "Cu": 13.5, "Zn": 14.9}}, "ground_state": {"method": "r²SCAN", "program": "our DFT code", "energy_above_hull_meV_per_atom": 22, "magnetic_order": "none"}, "run_times": {"this_property": ["Our DFT code, r²SCAN single point with Bader charges (13 atoms, 500 k-points): 54 s on 4 vCPUs (AMD EPYC)."]}}